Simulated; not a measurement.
{"what": "the F 1s, Al 2p and O 1s XPS lines at a defect", "defect": "a vacancy of O", "passivant": "F", "place": "5.2 Å into the amorphous Al₂O₃ from interface 1, amorphous In₃GaZn₂O₈ under amorphous Al₂O₃", "stack": "amorphous Al₂O₃ on amorphous In₃GaZn₂O₈", "series": ["XPS lines: F at the O vacancy of amorphous Al₂O₃ in a stack of amorphous Al₂O₃ on amorphous In₃GaZn₂O₈, by its depth at interface 1, amorphous In₃GaZn₂O₈ under amorphous Al₂O₃"], "model": "The clean cell has 270 atoms and is 11.0 × 11.0 Å in the plane. It repeats 15 Å of amorphous In₃GaZn₂O₈ and 12 Å of amorphous Al₂O₃, with no vacuum. The periodic stack has 15 Å of amorphous In₃GaZn₂O₈ and 12 Å of amorphous Al₂O₃, with two abrupt interfaces and no hydrogen. Both glasses were melted and quenched together, with walls to keep their cations from mixing, on the learned potential NEP89, and then annealed on the learned potential PET-MAD, while a restraint kept the layers from polarising along the normal. This one was chosen from 8 that r²SCAN relaxed, by their energies, gaps, built-in fields and odd coordinations. It was quenched as InGaZnO₄, and In then replaced half of the Ga, evenly in depth and on the sites with more neighbours. r²SCAN aged it by keeping whichever of 882 local disturbances lowered it, and relaxed its atoms and its period at a fixed area. The glass rearranged on that replacement, with atoms moving by up to 2.1 Å, so a site may have other neighbours than in the InGaZnO₄ stack. It is one model of many possible local structures.", "method": "XPS binding energies by ΔSCF in VASP 6.6.1, with plane waves to 420 eV and PAW potentials, in the screened hybrid HSE06, the meta-GGA r²SCAN and the GGA PBEsol, each self-consistent. A binding energy is the total energy with one core electron taken from one atom, less the ground state's, with the atoms held. The valence electrons relax about the hole. The hole is spherical and has no spin, and the other core electrons are frozen, so there are no multiplets, spin–orbit splittings, satellites or widths. The structures were relaxed beforehand in our DFT code's HSE06. The runs have the one k-point (¼, ¼, ¼). The electron leaves the cell, and the hole's periodic images are removed by this study's own solution of Komsa and Pasquarello's model, with the layers' calculated optical permittivities. That leaves a lone hole at its nearest interface, with the thick layer on each side going on for ever, and with any layer of under 8.5 Å between them as it is. No layer has free carriers. The defect has the lowest form that a search found near its site, from starts that were built by rule or proposed by learned potentials. It's named as it was built, and its bonds show what it became. Only a few of the added and near atoms have a hole. Most near ones were picked for a bond to an added atom or for the largest change of their potential in our DFT code, so they aren't typical. Each charge has the spin that a search for lower electronic states found in our DFT code, and keeps it with the hole. Of the charges that stayed at the defect, those given are up to three that HSE06 has lowest as the Fermi level crosses the upper half of the gap of amorphous In₃GaZn₂O₈, with the one at its top, and the neutral one of a bare O vacancy. None under −4 was tried, and those over +4 only for some impurities and added protons. The defect's own images are removed by that model too, with static permittivities, and its cell is lined up with the clean stack at the far atoms. The PAW files are Al_GW, F, Ga_d, In_d, O and Zn. VASP's warning from BRMIX comes once, as a charged cell's run starts from neutral atoms' densities, and is harmless there. Where mixing didn't settle, a run went on by direct minimisation, and any error from FEXCP is that first try's.", "known_errors": "Against measurements, this study's HSE06 values (r²SCAN's at metals) were off on average by 0.32 eV (28.4%) in 55 shifts of atoms at interfaces or defects (with the right sign in 50 of the 51 of 0.3 eV or more), 0.33 eV (12.1%) in 16 shifts between layers (with the right sign in 16 of the 16 of 0.3 eV or more) and 0.42 eV (42% of a typical shift of 1 eV) in 38 lines counted from another element's or from a metal's Fermi level. Our marks are 25% with nine right signs in ten for each of the first two groups, and 0.5 eV for the third. By those, the first misses. Without GeO₂'s values, whose miss led us to change Ge's PAW file, the first group was 0.29 eV (26.6%) off, and the first misses. 49 more measured values have no calculated one. A measured peak's assignment to a bonding is itself often inferred, and some were measured on another shell, as Ga's and Ge's 3d. Of the shifts in the first two groups, O's 12 were 0.50 eV (32.1%) off. As a test of the frozen core, HSE06's shifts between gas molecules were set against all-electron ΔSCF in PySCF: F 1s was, on average over 9 shifts, 0.05 eV (3%) off, mostly too large; Al 2p was, on average over 2 shifts, 0.15 eV (12%) off; O 1s was, on average over 15 shifts, 0.02 eV (1%) off. In r²SCAN, a cell of twice the area moved six shifts in three clean stacks by up to 0.04 eV (4% of a shift of 1 eV), and a 4 × 4 mesh of k-points by up to 0.01. A shift between two layers includes this model's interface dipole. Its error can only be judged from the band offsets, which have the functional's own error too. Over this study's defects the size checks average 0.02, 0.03 and 0.07 eV at charges 0, ±1 and ±2 (about 9, 3 and 6% of the initial-state changes), though far-reaching forms have none. At ±3 and ±4, where few have one, the correction for the defect's images averages 0.4 eV (25%). No higher charge has one, so those are the least sure. ", "conventions": "A shift is positive where the binding energy is higher, and counts from a layer's mean line in the clean stack: Al 2p and O 1s from that of the amorphous Al₂O₃ and O 1s from that of the amorphous In₃GaZn₂O₈. A mean line is that of the layer's regular inner atoms, with their mean initial state and the mean screening of up to three of them. A shift's initial-state part is that of the core's Kohn–Sham level in the ground state, and its final-state part is the rest, which comes from how the hole is screened. Where both layers have an element, each atom's shift counts from the layer in which it lies. No shift between the two layers is given, since this model's interface dipole is probably far from a real stack's. Each binding energy is calculated as a difference from the same line in a gas, and put on an absolute scale by the measured F 1s at 694.23 eV in HF (as given in Huang, J. Chem. Theory Comput., 20, 7990, 2024), Al 2p at 79.33 eV in Al(C₅H₇O₂)₃ (as given in Schaaf, Lawrence Berkeley Laboratory preprint LBL-4176, 1975, on an old scale that is probably about 0.2 eV low) and O 1s at 539.9 eV in H₂O (as given in Huang, J. Chem. Theory Comput., 20, 7990, 2024). A shift uses no measured value. The valence edge of amorphous In₃GaZn₂O₈ is its bulk's, at the layer's middle in the clean stack, in each functional's own bands, and a crystal's includes spin–orbit coupling. Its distance from this cell's last filled level is our DFT code's, with r²SCAN's for PBEsol. A measurement from the Fermi level is higher by that level's height over the edge. An IAO charge is an atom's charge in our DFT code's intrinsic atomic orbitals, in HSE06, without the hole. Atoms keep their numbers in the clean stack. A depth counts from the plane that divides two layers, which an interface's own atoms can lie on either side of. Interface 1 is amorphous In₃GaZn₂O₈ under amorphous Al₂O₃. Interface 2 is amorphous In₃GaZn₂O₈ over amorphous Al₂O₃. Added atoms follow the last. A change is an atom's binding energy with the defect, less its own in the clean stack. Places in Å count from the defect's centre, with z across the layers.", "mean_lines_of_the_clean_stack": [{"line": "O 1s", "layer": "amorphous In₃GaZn₂O₈", "inner_atoms": 47, "of_which_a_hole_counts_in_the_mean": 3, "shift_eV": "the zero", "O 1s binding energy from the valence edge of amorphous In₃GaZn₂O₈, eV": {"HSE06": 527.79, "r²SCAN": 528.61, "PBEsol": 528.94}, "standard_deviation_of_their_initial_state_shifts_in_PBEsol_eV": 0.36, "slope_of_the_layer's_initial_state_shifts_along_z_in_PBEsol_eV_per_nm": 0.07, "part of the line that is screening by the other layers, in the continuum model, eV": 0.03}, {"line": "Al 2p", "layer": "amorphous Al₂O₃", "inner_atoms": 25, "of_which_a_hole_counts_in_the_mean": 3, "shift_eV": "the zero", "Al 2p binding energy on a scale that puts the mean O 1s line of the amorphous Al₂O₃ at 531 eV, eV": {"HSE06": 74.49, "r²SCAN": 74.42, "PBEsol": 74.34}, "standard_deviation_of_their_initial_state_shifts_in_PBEsol_eV": 0.36, "slope_of_the_layer's_initial_state_shifts_along_z_in_PBEsol_eV_per_nm": 0.36, "part of the line that is screening by the other layers, in the continuum model, eV": -0.06}, {"line": "O 1s", "layer": "amorphous Al₂O₃", "inner_atoms": 37, "of_which_a_hole_counts_in_the_mean": 3, "shift_eV": "the zero", "standard_deviation_of_their_initial_state_shifts_in_PBEsol_eV": 0.4, "slope_of_the_layer's_initial_state_shifts_along_z_in_PBEsol_eV_per_nm": 0.36, "part of the line that is screening by the other layers, in the continuum model, eV": -0.06}], "the_same_atoms_in_the_clean_stack": [{"atom": "Al174", "place": "5.1 Å into the amorphous Al₂O₃ from interface 1", "bonds_angstrom": {"O196": 1.745, "O217": 1.791, "O270": 1.829, "O98": 1.867, "O79": 2.085}, "iao_charge": 1.34, "Al 2p shift, eV": {"HSE06": -0.2, "r²SCAN": -0.18, "PBEsol": -0.18}, "parts_of_PBEsol's_shift_eV": {"initial_state": -0.24, "final_state": 0.06}}, {"atom": "O217", "place": "5.3 Å into the amorphous Al₂O₃ from interface 2", "bonds_angstrom": {"Al174": 1.791, "Al151": 1.816, "Al161": 1.822}, "bond_angles_degrees": [107, 115, 138], "iao_charge": -0.89, "O 1s shift, eV": {"HSE06": 0.04, "r²SCAN": 0.04, "PBEsol": 0.04}, "parts_of_PBEsol's_shift_eV": {"initial_state": 0.01, "final_state": 0.03}}], "with_the_defect": [{"charge": "+1", "net_spin_moment_mu_B": 0, "Fermi levels at which our DFT code's HSE06 has it lowest of the charges that stayed at the defect, in eV over the valence edge of amorphous In₃GaZn₂O₈ where that layer comes nearest, in a gap of 2.26 eV": [0.0, 2.26], "place": "5.1 Å into the amorphous Al₂O₃ from interface 1", "new_bonds_angstrom": {"O134–Al171": 2.09, "Al154–F271": 1.8, "Al156–F271": 1.97}, "broken_bonds_angstrom": {"O134–Al179": 2.47}, "atoms_with_a_hole": [{"atom": "F271", "which": "added", "place": "5.1 Å into the amorphous Al₂O₃ from interface 1", "bonds_angstrom": {"Al154": 1.805, "Al156": 1.966}, "bond_angles_degrees": [103], "iao_charge": -0.47, "F 1s binding energy on a scale that puts the mean O 1s line of the amorphous Al₂O₃ at 531 eV, eV": {"HSE06": 687.17, "r²SCAN": 687.25, "PBEsol": 687.02}}, {"atom": "Al174", "which": "2.5 Å from the defect's centre", "place": "5.1 Å into the amorphous Al₂O₃ from interface 1", "bonds_angstrom": {"O196": 1.729, "O270": 1.767, "O217": 1.79, "O98": 1.852}, "iao_charge": 1.36, "Al 2p shift, eV": {"HSE06": 0.49, "r²SCAN": 0.49, "PBEsol": 0.46}, "parts_of_PBEsol's_shift_eV": {"initial_state": 0.37, "final_state": 0.09}, "change_eV": {"HSE06": 0.69, "r²SCAN": 0.67, "PBEsol": 0.65}, "parts_of_PBEsol's_change_eV": {"initial_state": 0.6, "final_state": 0.05}}, {"atom": "O217", "which": "2.7 Å from the defect's centre", "place": "5.4 Å into the amorphous Al₂O₃ from interface 2", "bonds_angstrom": {"Al174": 1.79, "Al161": 1.81, "Al151": 1.921}, "bond_angles_degrees": [108, 124, 128], "iao_charge": -0.88, "O 1s shift, eV": {"HSE06": 0.87, "r²SCAN": 0.86, "PBEsol": 0.79}, "parts_of_PBEsol's_shift_eV": {"initial_state": 0.83, "final_state": -0.04}, "change_eV": {"HSE06": 0.83, "r²SCAN": 0.82, "PBEsol": 0.75}, "parts_of_PBEsol's_change_eV": {"initial_state": 0.83, "final_state": -0.08}}], "near_atoms_angstrom": {"F271": [0.0, 0.0, 0.0], "Al154": [-0.31, -0.04, -1.78], "Al156": [1.9, 0.51, 0.11], "Al174": [-0.45, 2.41, -0.03], "O196": [1.24, 2.21, 0.25], "Al161": [-1.77, 0.13, 1.85], "O210": [1.33, 0.7, -2.13], "O205": [0.46, -1.61, -2.05], "O217": [-1.68, 1.78, 1.1], "O98": [-0.99, 1.85, -1.72], "O71": [-1.77, -1.59, 1.28], "O212": [2.13, 0.13, 1.84], "O228": [2.61, -1.01, -0.64], "O215": [-1.9, -0.34, -2.5], "O244": [-0.54, 0.35, 3.15], "Al165": [1.14, -0.35, 3.25], "Al171": [2.21, -0.89, -2.51]}, "PBEsol's initial-state changes of the near atoms' lines, with no hole, eV": {"Al154 2p": 0.72, "Al156 2p": 0.42, "Al174 2p": 0.6, "O196 1s": 0.62, "Al161 2p": 0.46, "O210 1s": 0.25, "O205 1s": 0.32, "O217 1s": 0.83, "O98 1s": 0.55, "O71 1s": 0.49, "O212 1s": 0.33, "O228 1s": 0.18, "O215 1s": 0.31, "O244 1s": 0.4, "Al165 2p": 0.38, "Al171 2p": 0.22}}], "agreement_of_the_functionals_on_the_changes": {"margin": 0.1, "all methods": {"on_each_atom's_sign": {"agree": 2, "disagree": 0}, "on_each_pair's_order": {"agree": 0, "disagree": 0, "too_close_to_tell": 1}}, "r²SCAN against HSE06": {"on_each_atom's_sign": {"agree": 2, "disagree": 0}, "on_each_pair's_order": {"agree": 1, "disagree": 0}, "mean_difference": -0.015, "mean_absolute_difference_as_percent_of_the_mean_size": 2.0, "mean_absolute_difference_in_changes_between_atoms_as_percent_of_their_mean_size": 7.1}, "PBEsol against HSE06": {"on_each_atom's_sign": {"agree": 2, "disagree": 0}, "on_each_pair's_order": {"agree": 0, "disagree": 0, "too_close_to_tell": 1}, "mean_difference": -0.06, "mean_absolute_difference_as_percent_of_the_mean_size": 7.9, "mean_absolute_difference_in_changes_between_atoms_as_percent_of_their_mean_size": 28.6}}, "median minutes for one hole on 32 CPUs, with each functional starting from the last one's orbitals": {"PBEsol": 5.5, "r²SCAN": 5.5, "HSE06": 56.4}, "run_times": ["single points of the ground state in VASP, in PBEsol, then r²SCAN, then HSE06, 2 runs (270 atoms): 4,817 to 5,388 s each on 32 vCPUs (AMD EPYC, Intel Xeon).", "single points with a core hole in VASP, in PBEsol, then r²SCAN, then HSE06, 13 runs (270 atoms): 2,311 to 4,992 s each on 32 vCPUs (AMD EPYC, Intel Xeon)."]}